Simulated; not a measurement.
{"formula": "LaCo9Ga4", "space_group": "I4/mcm", "property": "orbital make-up of the electronic states", "method": {"name": "r²SCAN, with Löwdin's projections of the states", "program": "our DFT code", "known_error": "In our tests on 61 crystals, our DFT code and VASP agreed within 0.05 eV on a centre and 1 point on a share nine times in ten, but another choice of orbitals often changes a share by 10 to 60% of itself, and typically moves a centre by 0.1 eV, or by 0.3 for an early metal's d and 0.7 for a metal's p."}, "notes": ["Our DFT code projects the states on free atoms' orbitals, made orthogonal by Löwdin's method, and our own script averages over energy, so counts and shares are approximate.", "A shell's centre is the mean energy of the middle 80% of its filled states, over all its element's atoms, and its marks are the means around their 10% and 90% points. Its count includes its share of the bonds, so a formally empty shell has one too.", "Energies are from the Fermi level, and states are counted down to −12 eV, or −17 for La 5d, Ga 4s and Ga 4p. A shell may have gaps between its marks, so its centre is a mean and needn't be a level. Weight in a distant band can pull a mark far out, and the centre too.", "Densities of states are of both spins, and are converged to about 5%, except beside narrow peaks and in dips. Those at the Fermi level are averaged over about 0.1 eV, so beside a steep edge they take in its tail.", "The rest of the states lies in shells that aren't named, such as most elements' outer s, or in no orbital, as between the atoms. Most metals' empty p shells aren't projected on, so their neighbours' counts and shares take in part of that weight.", "The d shell of La is wide enough to take in part of the neighbours' states, so its weight in the filled states and at the Fermi level can be too high.", "The f shell of La is empty in the free atom, so its count is mixed in from other states, and its weight in the filled states and at the Fermi level depends much on the projection.", "The remaining notes are on the crystal's structure and ground state.", "r²SCAN puts the magnetic metals Cr, Fe and Co too low in energy beside many of their compounds, so one that has been made can seem unstable, most of all where that element is among its competing phases.", "r²SCAN can give a metal moments that are too large, or that the real one lacks, and can choose the wrong order."], "structure": {"cell": {"a": 8.063, "c": 11.64}, "sites": [["La", "4a", 0, 0, 0.25], ["Co", "4d", 0, 0.5, 0], ["Co", "16k", 0.0584, 0.198, 0], ["Co", "16l", 0.1099, 0.6099, 0.3264], ["Ga", "16l", 0.1829, 0.6829, 0.1262]], "relaxed_in": "r²SCAN", "starting_structure": "a calculated one from the Alexandria database"}, "values": {"filled_shells": {"La 5d": {"electrons_per_atom": 2.3, "centre_eV": -2.76, "lower_mark_eV": -7.0, "upper_mark_eV": -0.5}, "La 4f": {"electrons_per_atom": 0.2, "centre_eV": -1.62, "lower_mark_eV": -4.4, "upper_mark_eV": -0.3}, "Co 3d": {"electrons_per_atom": 7.8, "centre_eV": -2.57, "lower_mark_eV": -4.5, "upper_mark_eV": -0.7}, "Ga 4s": {"electrons_per_atom": 1.3, "centre_eV": -7.24, "lower_mark_eV": -9.6, "upper_mark_eV": -2.7}, "Ga 4p": {"electrons_per_atom": 2.6, "centre_eV": -3.66, "lower_mark_eV": -7.4, "upper_mark_eV": -0.8}}, "states_at_the_fermi_level_per_eV_per_atom": 0.83, "mean_states_per_eV_per_atom_in_ranges_from_the_fermi_level": {"−1.5 to 0 eV": 0.85, "−0.3 to 0 eV": 0.95, "0 to 0.3 eV": 0.82, "0 to 1.5 eV": 0.85}, "shares_at_the_fermi_level_percent": {"Co 3d": 76, "Ga 4p": 12, "La 5d": 4, "Ga 4s": 1, "La 4f": 1, "the rest": 5}, "states_at_the_fermi_level_per_eV_per_atom_of_its_element": {"La 5d": 0.51, "La 4f": 0.066, "Co 3d": 0.98, "Ga 4s": 0.038, "Ga 4p": 0.36}}, "ground_state": {"method": "r²SCAN", "program": "our DFT code", "energy_above_hull_meV_per_atom": 52, "magnetic_order": "ferromagnetic"}, "notes_on_the_results": {"notes": ["Within 1.5 eV of the Fermi level the density of states, per eV and atom and averaged over about 0.1 eV, is highest (1.26) at +0.75 eV. Within 1.5 eV of the Fermi level it is lowest (0.53) at the upper end of that range."]}, "run_times": {"this_property": ["Our DFT code, r²SCAN single point with density of states (28 atoms, 6×6×6 k-mesh, 11×11×11 k-mesh for the density of states, spin-polarised): 3.7 min on 16 vCPUs (AMD EPYC)."]}}